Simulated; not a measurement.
{"formula": "Th9PaO20", "space_group": "P-1", "property": "magnetic ordering temperature, exchange couplings and magnons", "method": {"name": "r²SCAN fit to collinear orders' energies, with a classical Monte Carlo", "program": "The DFT code and UppASD 6.0.2", "known_error": "Our tests had too few crystals with such spins to give its error."}, "notes": ["These values belong to the calculated collinear order, which may well not be the real one, and another order would have others.", "The couplings are from the energies of collinear orders, with the relaxed crystal held. 14 runs were made, in cells of up to 60 atoms. The k-meshes have 24 to 36 points.", "The Curie–Weiss temperature is much rougher than an ordering temperature, and can have the wrong sign where couplings compete.", "With the same couplings, quantum spins S would have mean-field and Curie–Weiss temperatures (S + 1)/S times as large as these classical ones.", "The remaining notes are on the crystal's structure and ground state.", "Few compounds of Pa have been made, so a missing competing phase is likelier than usual.", "A partly filled 5f shell has several states in r²SCAN, and a calculation can end in one that is up to 0.1 eV per atom above the lowest, with another gap and another ranking of the magnetic orders.", "r²SCAN puts the filled 5f levels of protactinium too high and the empty ones too low, so the real gap may be much wider than r²SCAN's, as it was by 1.5 to 2 eV in our tests of three dioxides.", "With spin–orbit coupling a gap in r²SCAN is usually too narrow, so it needn't be nearer the real one than the gap without.", "r²SCAN can choose the wrong magnetic order, or give one to a crystal that really has none."], "caution": "Some of these results are doubtful; see the notes after them.", "values": {"curie_temperature_K": null}, "structure": {"cell": {"a": 6.853, "b": 7.909, "c": 8.842, "alpha": 103.08, "beta": 97.5, "gamma": 106.7}, "sites": [["Th", "1a", 0, 0, 0], ["Th", "2i", 0.1992, 0.3994, 0.3994], ["Th", "2i", 0.1997, 0.8992, 0.3992], ["Th", "2i", 0.4006, 0.3012, 0.801], ["Th", "2i", 0.3994, 0.7997, 0.8004], ["Pa", "1c", 0, 0.5, 0], ["O", "2i", 0.0509, 0.2298, 0.854], ["O", "2i", 0.0517, 0.7244, 0.8499], ["O", "2i", 0.1509, 0.6751, 0.5485], ["O", "2i", 0.1494, 0.1748, 0.5508], ["O", "2i", 0.2467, 0.6211, 0.2452], ["O", "2i", 0.2484, 0.1239, 0.25], ["O", "2i", 0.3491, 0.5756, 0.9495], ["O", "2i", 0.3494, 0.0753, 0.9498], ["O", "2i", 0.451, 0.0262, 0.6499], ["O", "2i", 0.451, 0.5249, 0.6498]], "relaxed_in": "r²SCAN", "starting_structure": "a guess, made by putting other elements into another crystal's structure, and relaxing or resizing it with learned potentials"}, "ground_state": {"method": "r²SCAN", "program": "dft", "energy_above_hull_meV_per_atom": 5, "magnetic_order": "ferromagnetic", "kind_of_order_is_decided_in_this_method": false}, "notes_on_the_results": {"notes": ["Because of the f moments of Pa, none of the figures below is given as a value.", "They are fitted to E = −Σ J e·e over pairs of unit vectors, so a positive J favours parallel spins. There are 4 couplings, out to 8.9 Å, which take in those of longer bonds. Of the couplings, 1 is too small to tell from none, and taken as none. The fit misses the energies by 0.01 meV per spin, where those energies span 0.14 meV per spin. The spins are Pa 1.0 μB, by the orders' net moments. Spin–orbit coupling is left out, and the functional describes the f moments of Pa badly, so what follows may be far from the truth.", "The chief couplings in meV, each with the first atom's number of such neighbours: Pa–Pa +0.02 (2 at 6.85 Å), +0.05 (2 at 7.91 Å), +0.01 (2 at 8.85 Å).", "All of one atom's couplings add up to: Pa +0.15 meV.", "In the model this order is stable against every small turn, so no spiral, canting or other order lies lower.", "In a classical Monte Carlo (UppASD) it orders at 0.24 K, against 0.57 K in mean field. In one direction its order has next to no stiffness, since its layers or chains are hardly coupled or since couplings cancel, and a lone layer or chain of such spins never quite orders. So the Monte Carlo's figure is only an estimate: the temperature at which the order spreads across the finite sample that was simulated, or across one of its layers. Whether and where the real crystal orders would depend on its anisotropy and on quantum fluctuations, which are left out. The Curie–Weiss temperature is +0.57 K for these classical spins.", "Magnons, by UppASD's linear spin-wave theory without anisotropy: their band is 0.53 meV wide, and some spins twist almost freely, at least in one direction, so no stiffness is given for the long waves.", "The remaining notes are on the crystal's structure and ground state.", "The ground state's moments on protactinium are the spins alone, without the orbital moments that spin–orbit coupling brings. The real moments on protactinium, and their order, may be quite different, or they may vanish.", "The magnetic order is undecided, since the lowest states are too close to rank with confidence."]}, "run_times": {"this_property": ["r²SCAN single point, 14 runs (60 atoms, spin-polarised): from 50 s (24 k-points) to 3.0 min (36 k-points) on 16 vCPUs, summing to 28 min.", "UppASD, classical Heisenberg Monte Carlo temperature scan with the model's ground state and spin waves (1 spin and 3 couplings per cell, supercells of some thousands of spins): 32 s on 16 vCPUs (AMD EPYC).", "Together these used 7.6 vCPU-hours."]}}